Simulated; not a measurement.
{"formula": "MgRuB", "space_group": "Cmcm", "property": "Bader charges", "method": {"name": "r²SCAN, with Bader's analysis of the density", "program": "our DFT code", "known_error": "In our tests on over 100 crystals, our DFT code's and VASP's mean charges of an element differed by 0.01 e in the median, and by about 0.3 e at most, in perchlorates, where our DFT code's match a calculation with all the electrons."}, "notes": ["A Bader charge is not an oxidation state: in a salt it's usually smaller, and in an alloy it also counts how the atoms share the space.", "Our own script averages the atoms' charges, and gives any maximum of the density on a bond between two like atoms of a non-metal or metalloid to those atoms.", "Electrons between the atoms, as in an electride, count as an atom's unless the density has a maximum there."], "caution": "The crystal's structure or ground state is in some doubt; see the notes after the results.", "structure": {"cell": {"a": 2.988, "b": 9.057, "c": 5.725}, "sites": [["Mg", "4c", 0, 0.2819, 0.25], ["Ru", "4a", 0, 0, 0], ["B", "4c", 0, 0.5534, 0.25]], "relaxed_in": "r²SCAN", "starting_structure": "a calculated one from the Alexandria database"}, "values": {"mean_charges_e": {"Mg": 1.61, "Ru": -0.93, "B": -0.68}, "mean_basin_volumes_Å3": {"Mg": 5.8, "Ru": 21.4, "B": 11.6}}, "ground_state": {"method": "r²SCAN", "program": "our DFT code", "energy_above_hull_meV_per_atom": 54, "magnetic_order": "none"}, "notes_on_the_results": {"notes": ["The remaining notes are on the crystal's structure and ground state.", "Another structure of this formula, one from Alexandria in space group Fddd, lies 31 meV per atom below the crystal."]}, "run_times": {"this_property": ["Our DFT code, r²SCAN single point with Bader charges (6 atoms, 1,152 k-points): 20 s on 4 vCPUs (AMD EPYC)."]}}